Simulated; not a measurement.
{"formula": "RbLuCdTe3", "space_group": "Cmcm", "property": "orbital make-up of the electronic states", "method": {"name": "r²SCAN+rVV10, with Löwdin's projections of the states", "program": "our DFT code", "known_error": "In our tests on 61 crystals, our DFT code and VASP agreed within 0.05 eV on a centre and 1 point on a share nine times in ten, but another choice of orbitals often changes a share by 10 to 60% of itself, and typically moves a centre by 0.1 eV, or by 0.3 for an early metal's d and 0.7 for a metal's p."}, "notes": ["Our DFT code projects the states on free atoms' orbitals, made orthogonal by Löwdin's method, and our own script averages over energy, so counts and shares are approximate.", "A shell's centre is the mean energy of the middle 80% of its filled states, over all its element's atoms, and its marks are the means around their 10% and 90% points. Its count includes its share of the bonds, so a formally empty shell has one too.", "In our tests against measurement (in arXiv:1505.05245 and arXiv:2007.11150), r²SCAN put the d states of Zn and Cd 1.6 to 3.2 eV too high.", "Energies are from the valence-band top, and states are counted down to −12 eV, or −17 for Rb 4p, Lu 5d, Cd 4d, Te 5s and Te 5p. A shell may have gaps between its marks, so its centre is a mean and needn't be a level. Weight in a distant band can pull a mark far out, and the centre too.", "The shares of the highest filled and the lowest empty state are means over any states that are degenerate with them. Those within 0.3 eV can differ, since a flatter band nearby can outweigh that state.", "The rest of the states lies in shells that aren't named, such as most elements' outer s, or in no orbital, as between the atoms. Most metals' empty p shells aren't projected on, so their neighbours' counts and shares take in part of that weight.", "The d shell of Lu is wide enough to take in part of the neighbours' states, so its weight in the filled states can be too high.", "r²SCAN puts Lu's filled 4f levels too high, so their centre is too shallow.", "These states are calculated without spin–orbit coupling, which would split Lu 4f, Rb 4p and Te 5p.", "The remaining notes are on the crystal's structure and ground state.", "The gap in r²SCAN+rVV10 is typically 20 to 30% too narrow, by our tests.", "With spin–orbit coupling a gap in r²SCAN+rVV10 is usually too narrow, so it needn't be nearer the real one than the gap without."], "values": {"filled_shells": {"Rb 4p": {"electrons_per_atom": 6.0, "centre_eV": -11.32, "lower_mark_eV": -11.6, "upper_mark_eV": -10.9}, "Lu 5d": {"electrons_per_atom": 1.9, "centre_eV": null, "lower_mark_eV": null, "upper_mark_eV": -1.2}, "Lu 4f": {"electrons_per_atom": 14.0, "centre_eV": -5.21, "lower_mark_eV": -5.3, "upper_mark_eV": -5.2}, "Cd 4d": {"electrons_per_atom": 10.0, "centre_eV": -8.65, "lower_mark_eV": -9.2, "upper_mark_eV": -8.4}, "Te 5s": {"electrons_per_atom": 1.8, "centre_eV": -10.6, "lower_mark_eV": -11.5, "upper_mark_eV": -7.8}, "Te 5p": {"electrons_per_atom": 4.8, "centre_eV": -1.98, "lower_mark_eV": -3.9, "upper_mark_eV": -0.8}}, "shares_within_0.3_eV_of_the_valence_band_top_percent": {"Te 5p": 94, "Lu 5d": 2, "Cd 4d": 1, "the rest": 2}, "shares_within_0.3_eV_of_the_conduction_band_bottom_percent": {"Lu 5d": 60, "Te 5p": 8, "Te 5s": 1, "the rest": 31}, "shares_of_the_highest_filled_state_percent": {"Te 5p": 97, "Cd 4d": 1, "the rest": 1}, "shares_of_the_lowest_empty_state_percent": {"Lu 5d": 62, "Te 5p": 4, "Te 5s": 1, "the rest": 33}}, "structure": {"cell": {"a": 4.425, "b": 16.014, "c": 11.624}, "sites": [["Rb", "4c", 0, 0.2479, 0.25], ["Lu", "4a", 0, 0, 0], ["Cd", "4c", 0, 0.5404, 0.25], ["Te", "4c", 0, 0.93, 0.25], ["Te", "8f", 0, 0.3717, 0.5441]], "relaxed_in": "r²SCAN+rVV10", "starting_structure": "a calculated one from the Open Quantum Materials Database"}, "ground_state": {"method": "r²SCAN+rVV10", "program": "our DFT code", "energy_above_hull_meV_per_atom": 7, "magnetic_order": "none"}, "notes_on_the_results": {"notes": ["Part of Lu 5d lies far down, among the s bands, which pull its lower mark down to −10.3 eV, and can pull its centre too, which comes out at −3.06 eV, so neither is given as a value.", "The highest energy at which Rb 4p holds most of the states is −11.12 eV, with no empty range between that and the next filled states."]}, "run_times": {"this_property": ["Our DFT code, r²SCAN+rVV10 single point with density of states (12 atoms, 108 k-points, 845-point k-mesh for the density of states): 75 s on 16 vCPUs (Intel Xeon)."]}}